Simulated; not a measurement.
{"formula": "CuCo2O4", "space_group": "R3m", "property": "magnetic ground state among collinear orders", "method": {"name": "r²SCAN+U (U = 2.3 eV on Co)", "program": "dft", "known_error": "On oxides and halides with a U in our tests, it told rightly whether a magnet has a net moment or is an antiferromagnet in 158 of 184, missed measured ordered moments by 0.3 μB on average, and gave an order to 10 of 11 that really have none. Its competing phases and elements may have used any of our builds. Put on one zero, their energies agreed within 0.13 meV per atom in nine of ten, but about one magnetic run in fifty ended in another state."}, "notes": ["The moments are spins alone, and a site's is that within a sphere whose radius is about 0.4 of its atom's shortest bond.", "A label such as Cu1 counts that element's sites, in the structure's order.", "r²SCAN binds monovalent Cu in oxides too weakly against divalent Cu and the metal, by about 0.1 eV for each Cu atom in our test against measurement. So it makes Cu₂O unstable against CuO and Cu, though the real one is stable."], "caution": "Some of these results are doubtful; see the notes after them.", "values": {"magnetic_order": "antiferromagnetic", "kind_of_order_is_decided_in_this_method": true, "net_moment_μB_per_formula_unit": 0.0, "site_moments_μB": {"Cu1": [0.86, -0.86], "Cu2": [0.44, -0.44], "Co1": [2.41, -2.41], "O2": [0.03, -0.03], "O4": [0.1, -0.1]}, "list_of_orders": [{"order": "the ground state's order (spins opposed in all of the Co1–Cu1 pairs at 3.34 Å and none at 5.30 Å)", "energy_meV_per_magnetic_atom": -46}, {"order": "spins opposed in all of the Co1–Cu1 pairs at 3.34 Å and all at 5.30 Å", "energy_meV_per_magnetic_atom": -29}, {"order": "spins opposed in none of the Co1–Cu1 pairs at 3.34 Å and all at 5.30 Å", "energy_meV_per_magnetic_atom": -11.7}, {"order": "parallel spins on Cu1 and Co1 with Cu2 opposed", "energy_meV_per_magnetic_atom": 0}]}, "structure": {"cell": {"a": 5.699, "c": 14.201}, "sites": [["Cu", "3a", 0, 0, 0], ["Cu", "3a", 0, 0, 0.3762], ["Co", "3a", 0, 0, 0.6261], ["Co", "9b", 0.167, 0.833, 0.8335], ["O", "3a", 0, 0, 0.2363], ["O", "3a", 0, 0, 0.7639], ["O", "9b", 0.1509, 0.8491, 0.0906], ["O", "9b", 0.1823, 0.8177, 0.576]], "relaxed_in": "r²SCAN+U (U = 2.3 eV on Co)", "starting_structure": "a calculated one from the Alexandria database"}, "ground_state": {"method": "r²SCAN+U", "program": "dft", "energy_above_hull_meV_per_atom": 23}, "notes_on_the_results": {"notes": ["By their coarse meshes of k-points, the list's energies can be several meV off.", "One compound that might be among its lowest competing phases, Cu₅Co₁₉O₃₂ (structure by analogy, space group R3m, with 56 atoms in its primitive cell), went uncalculated, so the energy above the hull may be too low.", "Spins are opposed in all of the Co1–Cu1 pairs at 3.34 Å.", "This is the lowest state found from 36 collinear starts. The list's distances and energies, per magnetic atom, are from rougher runs with fewer k-points, on the structure relaxed from parallel spins. With the two compared states relaxed and with the full k-points, this state lies 47 meV per magnetic atom below the state whose large Cu and Co spins are parallel. The list leaves out further states, from +990 up. The atoms that count as magnetic here are half of the Cu and 1/4 of the Co.", "The Cu ions lie on a symmetry axis and, by a rough count from the net moment, may have their d level partly filled. Uniform strains that split it led to no clearly lower state, but no run started from a Jahn–Teller distortion that alternates from ion to ion. So r²SCAN+U could have missed a gap that needs such a distortion, or an order of the orbitals or charges.", "The electrons with a U may settle in several states, and this is the lowest that a search found in this cell. A run that starts from free atoms' orbitals, with high parallel spins, ends instead in another metallic state. That lies 150 meV per atom above the lowest state that a search of the orbitals finds, with both on a starting guess that a learned potential had relaxed and DFT hadn't.", "The crystal comes out as a metal with its U, which suits insulators: a U favours moments, and an order of charges or orbitals that would open a gap can be missed."]}}